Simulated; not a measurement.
{"material": "amorphous SiO₂/largely crystalline HfO₂ with an oxide layer of 75% Ga and 25% Ti", "family": "dipole layers between amorphous silica and largely crystalline hafnia", "design": {"dopant": "Ga", "codopant": "Ti", "share": 25}, "added_cations_1e14_per_cm2": {"Ga": 5.44, "Ti": 1.81}, "method": "Learned potentials made this structure. NEP89 quenched the two films, and PET-MAD relaxed them, and then, with every mass set to 25 u, melted the middle of the stack at 5000 K, held it at 3200 K for 4.5 ps, cooled it to 1400 K in 9 ps and then to 100 K, and relaxed it. r²SCAN at 500 eV (PAW, Γ point, dipole correction) then relaxed it for up to 12 steps, towards 0.12 eV/Å. Atoms tagged 0 stayed where the potentials put them, and those tagged 2 moved as one body. The undoped stacks' and crystalline oxides' values were calculated beforehand in the DFT code, with the same PAW files. A threshold shift is the vacuum step of a blank, which is the same stack with a layer of HfO₂, less this stack's.", "check_against_measurements": "This method missed its check: for six elements, differences between mean shifts were 0.32 V off, where 0.25 was allowed and predicting no change gives 0.44. That supports a large change's direction, and not its size. The other quantities are unchecked. No measured shift was compared for Ga. Measured with Ti alone, in other stacks: about +0.25 V for 1 nm of its oxide (Maeng et al., Applied Physics Letters 96, 082905, 2010).", "limits": "There is no silicon channel, gate metal or fixed charge, and the layer was put at the interface by hand. The potentials have no explicit long-range electrostatics. PET-MAD's energies favour large dipoles more than r²SCAN's do, so it probably exaggerates differences between layers. The slab's free faces can set its gap. The melt's height is fixed by an assumed volume for each oxide, which the added thickness mostly repeats.", "note": "This is one small glass. Its step scatters from glass to glass by 0.6 to 1.2 V, depending on the layer, so only the mean of many is a prediction. A state's shares are as the DFT code divides it among the atoms, and another division would give other shares.", "zero_of_the_shifts": "The blank only adds HfO₂ to HfO₂, which should shift nothing, yet its vacuum step lies 0.26 ± 0.05 V from that of the stack with no layer, for an unknown cause. So the zero of these shifts is unsure by about that much, and those from the blank were mostly more negative than the measured ones.", "threshold_shift_of_all_cells_V": {"mean": 0.077, "standard_error": 0.066, "cells": 128, "mean_from_the_stack_with_no_layer": 0.342}, "r2SCAN": {"vacuum_step_hafnia_less_silica_eV": -1.242, "slab_gap_eV": 3.134, "highest_filled_state_shares": {"Si": 0.01, "O": 0.93, "Hf": 0.03, "Ti": 0.0, "Ga": 0.03}, "lowest_empty_state_shares": {"Si": 0.0, "O": 0.21, "Hf": 0.04, "Ti": 0.74, "Ga": 0.02}, "threshold_shift_V": -0.298, "largest_force_left_eV_per_angstrom": 0.112, "dopants": {"Ga": {"effective_coordination_number": 4.06, "oxygen_bond_angstrom": 1.869, "share_of_its_oxygens_on_Si": 0.35, "share_of_its_oxygens_on_Hf": 0.55}, "Ti": {"effective_coordination_number": 4.41, "oxygen_bond_angstrom": 1.865, "share_of_its_oxygens_on_Si": 0.22, "share_of_its_oxygens_on_Hf": 0.56}}, "Si_O_Si_bridges": 42, "oxygens_on_one_Si": 12, "O_O_bonds": 0}, "structure_from_the_learned_potentials": {"cell_angstrom": [10.5, 10.5, 29.0], "elements": "Si O Si O O O O Si Si Si O Si Si O O O O O Si O O O Si Si O O Si O O Si Si O Si O O O O O Si O O Si O O O O O Si Si O O O O Si Si O O O O O O Si Si O O O O Si O Si O O O Hf Hf O Hf Hf O Hf Hf O O O O O O O O O Hf Hf Hf O O O O O O O Hf Hf Hf Hf O O O O Hf O O O Hf O O Hf O O O O O Hf O O O O O Hf O O O O Hf O Hf Hf Hf Hf O O O O O Hf Ti O Ga O O Ga Ga Ga O Ga Ga O O O Ti O O O O O O", "tags": "111110010000110110011101010101100001001110000101001011000001110010111011222111211211211111222111121211121212111112122212112122121112111112111221111111111111111111111", "positions_angstrom": [[6.215, 6.074, 9.591], [3.156, 5.104, 13.806], [2.905, 3.485, 10.255], [2.396, 2.702, 11.65], [7.471, 10.452, 10.111], [4.228, 0.771, 6.034], [3.615, 0.023, 8.388], [0.586, 6.776, 10.053], [8.544, 1.323, 6.15], [1.654, 8.799, 6.654], [7.317, 7.693, 6.131], [6.32, 3.353, 6.186], [7.548, 5.779, 12.308], [5.867, 4.52, 9.505], [10.498, 6.438, 8.575], [6.97, 6.458, 10.95], [0.501, 5.399, 10.902], [3.289, 8.769, 6.485], [4.272, 9.977, 7.003], [5.118, 2.666, 12.654], [0.706, 0.426, 12.252], [9.265, 9.457, 12.993], [1.027, 1.058, 5.865], [5.613, 2.983, 9.175], [3.034, 5.487, 8.051], [6.414, 2.12, 10.213], [7.544, 6.204, 6.773], [10.318, 7.91, 10.859], [8.376, 9.32, 8.014], [6.705, 0.894, 11.208], [10.282, 4.314, 11.844], [3.107, 3.1, 7.16], [0.102, 6.146, 6.995], [7.594, 2.522, 5.601], [7.888, 10.376, 5.734], [10.397, 2.781, 11.251], [9.104, 5.886, 6.466], [1.35, 9.315, 8.196], [5.231, 9.57, 13.069], [9.895, 0.174, 9.821], [2.17, 7.165, 9.916], [2.081, 4.222, 7.695], [1.308, 1.248, 7.471], [0.946, 4.78, 6.688], [2.177, 1.953, 5.087], [3.54, 9.0, 15.612], [8.712, 1.345, 7.794], [8.125, 8.535, 13.773], [7.343, 9.203, 6.734], [6.665, 4.953, 6.193], [7.554, 1.53, 12.421], [1.139, 9.95, 5.607], [5.544, 10.326, 11.676], [3.364, 6.167, 9.508], [8.544, 0.18, 8.918], [5.803, 9.532, 7.126], [6.145, 2.661, 7.664], [0.892, 7.412, 6.346], [7.179, 6.339, 8.352], [8.726, 4.707, 11.939], [1.666, 3.634, 9.177], [1.086, 1.683, 11.266], [2.012, 0.276, 8.582], [4.918, 3.121, 5.349], [3.39, 4.975, 10.647], [10.025, 1.533, 5.505], [1.804, 0.922, 10.03], [9.471, 7.457, 16.265], [4.067, 2.666, 9.526], [3.613, 2.255, 5.86], [4.805, 6.891, 9.48], [8.684, 8.5, 15.299], [2.018, 9.655, 22.064], [9.024, 7.984, 23.195], [0.285, 5.547, 21.586], [0.275, 6.488, 19.606], [9.031, 2.664, 20.95], [9.041, 2.391, 16.305], [9.034, 4.558, 22.092], [3.649, 3.142, 13.709], [5.54, 8.063, 19.623], [7.275, 6.739, 23.322], [8.983, 9.785, 18.325], [7.295, 1.138, 20.81], [5.523, 1.592, 22.769], [2.852, 7.428, 17.551], [7.227, 9.022, 19.806], [5.6, 4.327, 17.532], [3.755, 8.933, 19.896], [2.473, 4.528, 16.721], [3.766, 0.256, 22.601], [7.267, 0.256, 22.613], [5.522, 7.992, 23.188], [3.676, 6.101, 19.564], [3.806, 3.614, 20.557], [8.993, 1.746, 19.053], [0.234, 8.122, 17.025], [3.777, 9.178, 23.905], [5.454, 1.532, 19.103], [9.025, 1.588, 22.785], [3.717, 0.345, 18.828], [1.856, 2.496, 16.863], [3.921, 5.569, 17.613], [3.785, 5.551, 21.585], [3.337, 0.968, 16.8], [2.024, 1.592, 22.767], [7.386, 6.3, 19.703], [2.014, 7.085, 21.388], [7.335, 0.514, 18.813], [3.618, 1.062, 20.771], [5.626, 6.981, 17.887], [1.92, 7.044, 14.824], [2.028, 2.672, 20.962], [5.535, 4.564, 22.082], [2.141, 2.061, 18.852], [0.264, 0.254, 22.612], [5.516, 7.084, 21.382], [3.775, 6.737, 23.325], [7.191, 1.502, 17.025], [0.27, 9.174, 23.913], [4.571, 6.57, 15.726], [9.103, 7.924, 19.446], [7.264, 9.177, 23.913], [0.265, 3.565, 16.029], [2.034, 4.562, 22.083], [0.275, 6.733, 23.331], [8.457, 4.051, 17.439], [7.29, 5.548, 21.584], [0.275, 3.664, 20.532], [8.492, 7.064, 17.518], [7.416, 3.143, 15.052], [5.524, 9.657, 22.053], [0.15, 0.31, 18.862], [0.234, 8.989, 19.966], [1.012, 5.112, 15.008], [7.288, 5.423, 17.936], [5.537, 2.617, 20.933], [2.021, 7.987, 23.193], [4.398, 8.147, 13.062], [2.195, 1.965, 14.681], [0.344, 1.129, 20.763], [9.028, 7.081, 21.387], [9.018, 9.651, 22.067], [1.912, 7.905, 19.447], [3.034, 0.312, 15.1], [8.104, 7.057, 13.153], [1.792, 8.405, 16.138], [4.557, 2.96, 15.408], [7.262, 3.672, 20.446], [6.087, 2.856, 16.339], [6.84, 3.027, 13.272], [10.441, 0.179, 13.998], [9.397, 1.383, 14.675], [4.647, 8.252, 16.834], [10.03, 9.609, 11.265], [6.663, 9.22, 13.797], [0.246, 1.289, 17.064], [9.913, 6.164, 15.436], [3.656, 6.842, 14.191], [1.943, 9.817, 18.381], [4.378, 0.206, 13.9], [0.481, 4.376, 13.296], [1.343, 9.889, 14.913], [6.499, 4.881, 13.089], [5.284, 9.606, 17.958]]}, "structure_after_r2SCAN": {"cell_angstrom": [10.5, 10.5, 29.0], "elements": "Si O Si O O O O Si Si Si O Si Si O O O O O Si O O O Si Si O O Si O O Si Si O Si O O O O O Si O O Si O O O O O Si Si O O O O Si Si O O O O O O Si Si O O O O Si O Si O O O Hf Hf O Hf Hf O Hf Hf O O O O O O O O O Hf Hf Hf O O O O O O O Hf Hf Hf Hf O O O O Hf O O O Hf O O Hf O O O O O Hf O O O O O Hf O O O O Hf O Hf Hf Hf Hf O O O O O Hf Ti O Ga O O Ga Ga Ga O Ga Ga O O O Ti O O O O O O", "tags": "111110010000110110011101010101100001001110000101001011000001110010111011222111211211211111222111121211121212111112122212112122121112111112111221111111111111111111111", "positions_angstrom": [[6.193, 6.07, 9.575], [2.938, 5.021, 13.762], [2.879, 3.506, 10.257], [2.294, 2.723, 11.623], [7.523, 10.396, 10.167], [4.228, 0.771, 6.034], [3.615, 0.023, 8.388], [0.591, 6.798, 10.047], [8.544, 1.323, 6.15], [1.654, 8.799, 6.654], [7.317, 7.693, 6.131], [6.32, 3.353, 6.186], [7.529, 5.782, 12.228], [5.924, 4.491, 9.555], [10.498, 6.438, 8.575], [6.846, 6.526, 10.958], [0.556, 5.43, 10.922], [3.289, 8.769, 6.485], [4.272, 9.977, 7.003], [4.952, 2.764, 12.584], [0.59, 0.483, 12.221], [9.149, 9.478, 12.95], [1.027, 1.058, 5.865], [5.6, 2.975, 9.176], [3.034, 5.487, 8.051], [6.357, 2.001, 10.144], [7.544, 6.204, 6.773], [10.319, 7.944, 10.831], [8.376, 9.32, 8.014], [6.628, 0.818, 11.19], [10.207, 4.327, 11.734], [3.107, 3.1, 7.16], [0.102, 6.146, 6.995], [7.594, 2.522, 5.601], [7.888, 10.376, 5.734], [10.322, 2.806, 11.104], [9.104, 5.886, 6.466], [1.35, 9.315, 8.196], [5.094, 9.478, 12.992], [9.912, 0.196, 9.792], [2.174, 7.194, 9.902], [2.081, 4.222, 7.695], [1.308, 1.248, 7.471], [0.946, 4.78, 6.688], [2.177, 1.953, 5.087], [3.311, 8.923, 15.534], [8.712, 1.345, 7.794], [8.032, 8.503, 13.695], [7.343, 9.203, 6.734], [6.665, 4.953, 6.193], [7.372, 1.502, 12.438], [1.139, 9.95, 5.607], [5.448, 10.249, 11.608], [3.35, 6.178, 9.497], [8.544, 0.18, 8.918], [5.803, 9.532, 7.126], [6.145, 2.661, 7.664], [0.892, 7.412, 6.346], [7.179, 6.339, 8.352], [8.673, 4.776, 11.66], [1.653, 3.64, 9.168], [0.992, 1.694, 11.188], [2.012, 0.276, 8.582], [4.918, 3.121, 5.349], [3.376, 4.994, 10.643], [10.025, 1.533, 5.505], [1.809, 0.915, 10.03], [9.256, 7.394, 16.221], [4.046, 2.697, 9.529], [3.613, 2.255, 5.86], [4.791, 6.879, 9.41], [8.52, 8.457, 15.242], [1.705, 9.5, 21.989], [8.711, 7.828, 23.119], [-0.028, 5.392, 21.511], [-0.027, 6.363, 19.528], [8.718, 2.511, 20.881], [8.775, 2.306, 16.294], [8.721, 4.402, 22.017], [3.428, 3.071, 13.629], [5.21, 7.908, 19.558], [6.962, 6.583, 23.247], [8.658, 9.648, 18.268], [6.983, 0.977, 20.736], [5.209, 1.436, 22.694], [2.592, 7.341, 17.474], [6.905, 8.854, 19.764], [5.328, 4.246, 17.407], [3.446, 8.806, 19.839], [2.235, 4.408, 16.628], [3.452, 0.101, 22.526], [6.953, 0.1, 22.538], [5.209, 7.837, 23.113], [3.444, 5.972, 19.477], [3.491, 3.476, 20.501], [8.676, 1.606, 18.968], [0.017, 8.058, 16.984], [3.464, 9.023, 23.829], [5.144, 1.434, 19.04], [8.712, 1.432, 22.71], [3.413, 0.23, 18.77], [1.582, 2.378, 16.797], [3.656, 5.487, 17.51], [3.472, 5.395, 21.51], [3.064, 0.855, 16.748], [1.711, 1.436, 22.692], [7.074, 6.12, 19.607], [1.7, 6.929, 21.313], [6.998, 0.364, 18.743], [3.309, 0.926, 20.707], [5.359, 6.898, 17.78], [1.678, 6.968, 14.748], [1.714, 2.526, 20.893], [5.222, 4.409, 22.006], [1.868, 1.963, 18.783], [-0.049, 0.098, 22.536], [5.202, 6.928, 21.307], [3.461, 6.581, 23.25], [6.9, 1.369, 16.969], [-0.043, 9.018, 23.838], [4.308, 6.488, 15.622], [8.788, 7.798, 19.395], [6.951, 9.021, 23.838], [0.002, 3.476, 15.99], [1.721, 4.406, 22.008], [-0.038, 6.577, 23.256], [8.215, 3.963, 17.431], [6.977, 5.393, 21.509], [-0.042, 3.52, 20.461], [8.235, 6.995, 17.438], [7.156, 3.072, 15.06], [5.211, 9.501, 21.977], [-0.181, 0.177, 18.786], [-0.081, 8.862, 19.9], [0.774, 5.019, 14.976], [7.024, 5.346, 17.803], [5.221, 2.474, 20.879], [1.708, 7.832, 23.118], [4.222, 8.082, 12.984], [1.946, 1.856, 14.581], [0.03, 0.985, 20.688], [8.714, 6.925, 21.311], [8.705, 9.496, 21.992], [1.594, 7.793, 19.366], [2.873, 0.252, 15.016], [8.136, 7.033, 13.072], [1.558, 8.342, 16.05], [4.285, 2.777, 15.341], [6.951, 3.507, 20.416], [5.8, 2.717, 16.294], [6.666, 3.009, 13.257], [10.306, 0.24, 13.96], [9.173, 1.365, 14.628], [4.425, 8.176, 16.737], [9.951, 9.623, 11.246], [6.529, 9.098, 13.696], [-0.027, 1.177, 17.007], [9.694, 6.08, 15.419], [3.406, 6.775, 14.094], [1.642, 9.719, 18.344], [4.254, 0.119, 13.834], [0.257, 4.295, 13.251], [1.155, 9.841, 14.852], [6.56, 4.866, 13.084], [5.003, 9.511, 17.915]]}, "run_times": ["melt and quench of 2 cells with the learned potential PET-MAD, 64 runs (165 atoms): 2,139 to 5,651 s each on 4 vCPUs (AMD EPYC, Intel Xeon).", "r²SCAN relaxation, 128 runs (165 atoms): 107 to 778 s each on 16 vCPUs (AMD EPYC, Intel Xeon).", "HSE06 single point, 4 runs (165 atoms): 545 to 797 s each on 16 vCPUs (AMD EPYC)."]}